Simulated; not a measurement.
{"formula": "Sr2AmRuO6", "space_group": "P2_1/c", "property": "relaxed structure and formation energy", "method": {"name": "r²SCAN", "program": "dft", "known_error": "On compounds of Pa to Cm in our tests, with or without rVV10, it missed over 50 measured formation enthalpies by 0.07 to 0.08 eV per atom and 147 volumes by 2.2% on average."}, "notes": ["DFT took every step of the relaxation. No distortion of lower symmetry was looked for, except any that an order of spins or orbitals brings, so the crystal may be unstable against one.", "The values with spin–orbit coupling rest on a further run, with no atom moved and the spins started along c. All the others leave it out. With Pa to Cm we haven't tested the coupling's effect on the formation energy against measurement, and it can differ much between functionals and between programs.", "The hull is built from a list of measured and predicted phases of these elements, in the same method. Most of those were relaxed by a learned potential and then loosely by DFT, which in a few left the potential's cell as it was.", "In our tests the cohesive energies of 22 transition metals missed by 0.4 eV per atom on average, and a compound carries its elements' errors in proportion.", "In our tests the cohesive energies of Th to Cm missed by up to 1 eV per atom.", "The density takes Am's mass number as 243.", "A label such as O1 counts that element's sites, in the structure's order.", "Our list of phases has no other structure of this formula, so none was compared.", "Nearly all the compounds of Am from which the hull is built are copies of like elements' compounds, so a missing competing phase is likelier than usual.", "A partly filled 5f shell has several states in r²SCAN, and a calculation can end in one that is up to 0.1 eV per atom above the lowest, with another gap and another ranking of the magnetic orders. In our tests against measurement, r²SCAN bound trivalent americium too weakly, by about 0.8 eV for each Am atom, and tetravalent by 0.4. So it can make americium divalent where it really isn't.", "The moments on americium are the spins alone, without the orbital moment. In trivalent americium, the usual kind, the orbital moment cancels the spin, so americium may really have no moment.", "Americium has no stable isotope, so this crystal is radioactive.", "Without a U, r²SCAN can turn an insulating oxide or halide with moments into a metal.", "The magnetic orders were compared without spin–orbit coupling, which is strong on Ru, and can change which is lowest.", "r²SCAN can give a metal moments that are too large, or that the real one lacks, and can choose the wrong order."], "caution": "Some of these results are doubtful; see the notes after them.", "structure": {"cell": {"a": 5.773, "b": 5.877, "c": 9.958, "beta": 124.69}, "sites": [["Sr", "4e", 0.2613, 0.0397, 0.751], ["Am", "2a", 0, 0, 0], ["Ru", "2d", 0.5, 0, 0.5], ["O", "4e", 0.1848, 0.0197, 0.263], ["O", "4e", 0.2742, 0.6964, 0.0428], ["O", "4e", 0.3424, 0.2251, 0.0421]], "relaxed_in": "r²SCAN", "before_relaxation": {"source": "a guess, made by putting other elements into another crystal's structure, with its cell estimated from like compounds, by learned potentials and a fit to DFT's volumes", "space_group": "P2_1/c", "cell": {"a": 5.796, "b": 5.856, "c": 10.028, "beta": 124.92}, "sites": [["Sr", "4e", 0.2604, 0.0397, 0.7506], ["Am", "2a", 0, 0, 0], ["Ru", "2d", 0.5, 0, 0.5], ["O", "4e", 0.1883, 0.0241, 0.2704], ["O", "4e", 0.2732, 0.6927, 0.0423], ["O", "4e", 0.357, 0.2293, 0.0455]]}}, "values": {"formation_energy_eV_per_atom": -2.569, "energy_above_hull_meV_per_atom": 8, "cohesive_energy_eV_per_atom": 5.49, "band_gap_eV": 0.0, "states_at_fermi_level_per_eV_per_atom": 0.09, "unenhanced_sommerfeld_coefficient_mJ_per_K2_per_mol_of_atoms": 0.22, "density_g_per_cm3": 7.36, "volume_Å3_per_atom": 13.89, "magnetic_order": "ferrimagnetic", "kind_of_order_is_decided_in_this_method": true, "net_moment_μB_per_formula_unit": 3.0, "formation_energy_with_spin_orbit_eV_per_atom": -2.607, "band_gap_with_spin_orbit_eV": 0.0, "states_at_fermi_level_with_spin_orbit_per_eV_per_atom": 0.13, "dimensions_of_bonding": 3, "is_polar": false, "nearest_neighbours_Å": {"Ru–O": 1.96, "Am–O": 2.2, "Sr–O": 2.52}, "neighbours": {"Sr": "8 O at 2.52 to 2.94 Å [2 more O at 3.30 to 3.33 Å]", "Am": "6 O (2 at 2.20, 2 at 2.21 and 2 at 2.26 Å) [AmO₆ octahedron]", "Ru": "6 O (2 at 1.96, 2 at 2.00 and 2 at 2.01 Å) [RuO₆ octahedron]", "O1": "1 Ru at 2.00 Å, 1 Am at 2.20 Å and 2 Sr at 2.52 and 2.64 Å", "O2": "1 Ru at 1.96 Å, 1 Am at 2.26 Å and 3 Sr (1 at 2.53, 1 at 2.75 and 1 at 2.94 Å)", "O3": "1 Ru at 2.01 Å, 1 Am at 2.21 Å and 3 Sr (1 at 2.56, 1 at 2.75 and 1 at 2.88 Å)"}, "shortest_distances_of_other_pairs_Å": {"Sr–Ru": 3.39, "Sr–Am": 3.4}, "lowest_mixture_of_other_formulas": [{"formula": "Sr2RuO4", "space_group": "Cmce", "share_of_atoms": 0.446, "formation_energy_eV_per_atom": -2.356, "structure_is_by_analogy": true}, {"formula": "Am11O20", "space_group": "P-1", "share_of_atoms": 0.282, "formation_energy_eV_per_atom": -3.176, "structure_is_by_analogy": true}, {"formula": "Sr4Ru2O9", "space_group": "P321", "share_of_atoms": 0.273, "formation_energy_eV_per_atom": -2.319, "structure_is_from": "the Materials Project"}], "energy_above_that_mixture_meV_per_atom": 8}, "notes_on_the_results": {"notes": ["The states at the Fermi level are averaged over about 0.1 eV. Its bands overlap so little that this average may be what gives it most of them, so they and the Sommerfeld coefficient are only rough.", "Through its 8 O, Sr shares faces with 1 Am and 1 Ru, edges with 4 Sr, 2 Am and 2 Ru, and corners with 6 Sr, 1 Am and 1 Ru. Through its 6 O, Am shares faces with 2 Sr, edges with 4 Sr, and corners with 2 Sr and 6 Ru. Through its 6 O, Ru shares faces with 2 Sr, edges with 4 Sr, and corners with 2 Sr and 6 Am.", "The formation energy is relative to fcc Sr (ferromagnetic in r²SCAN, unlike the real metal; the moments lower that metal by about 8 meV per Sr atom), distorted double hcp Am (antiferromagnetic in r²SCAN, unlike the real metal), hcp Ru and O₂ molecules.", "The relaxed crystal is itself among the listed phases, one built by analogy with a form of Sr₂GdRuO₆.", "Any gap is under 0.05 eV, as the valence and conduction bands touch or nearly do. r²SCAN puts the filled 5f levels of americium too high and the empty ones too low, which can close a gap, and then makes its magnetic order unreliable.", "With spin–orbit coupling it has no gap, as the valence and conduction bands, of both spins together, overlap by at least 0.07 eV. Without it there is none, as they touch."]}, "run_times": {"relaxation_and_ground_state": ["r²SCAN single point (20 atoms, 36 k-points, spin-polarised): 9.0 min on 4 vCPUs (Intel Xeon).", "r²SCAN single point, 25 runs (spin-polarised): from 20 s (20 atoms, 120 k-points, light settings) to 2.9 min (40 atoms, 48 k-points, light settings) on 16 vCPUs, summing to 36 min.", "r²SCAN relaxation (20 atoms, 150 k-points, spin-polarised, 11 steps): 8.4 min on 16 vCPUs (Intel Xeon).", "r²SCAN single point with band energies, 4 runs (20 atoms, 336 k-points, spin-polarised): from 80 s (bands at 29 k-points) to 2.9 min (bands at 259 k-points) on 16 vCPUs, summing to 8.0 min.", "r²SCAN single point with density of states (20 atoms, 64 k-points, 512-point k-mesh for the density of states, spin-polarised): 83 s on 16 vCPUs (Intel Xeon).", "r²SCAN+SOC single point with density of states (20 atoms, 64 k-points, 512-point k-mesh for the density of states): 5.6 min on 16 vCPUs (AMD EPYC).", "r²SCAN+SOC single point with band energies (20 atoms, 64 k-points, bands at 19 k-points): 4.4 min on 16 vCPUs (Intel Xeon).", "Together these used 17 vCPU-hours."]}}